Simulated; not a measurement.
{"subject": "Diffusion of Ge along the coincidence interface of Ru(0001) with β-Si3N4(0001)", "series": ["Solutes and the host's own atoms diffusing along the coincidence interface of Ru(0001) with β-Si3N4(0001), in which the moving element changes", "Diffusion of Ge along interfaces of Ru (hcp), in which the liner or cap changes"], "method": "Plane-wave PAW r²SCAN, at a cutoff of 510 eV, with no spin–orbit coupling, zero-point energy, tunnelling or entropy. The periodic cell has 318 sites and one defect, 13.5 Å from its images. Its size is fixed, as are the atoms at its second interface, 12.5 Å away. The perfect crystal's cell has 96 sites, and meshes that are about as dense. A learned potential proposed the defect's forms and the hops between them, some of several atoms at once, from 4.5 Å into the Ru, where heights are negative, to 1.0 Å beyond the interface. The guest wasn't tried on the sites of the Si3N4 or inside that, where it may lie lower. An optimiser of ours then relaxed on r²SCAN's forces the forms that might be lowest, and the forms and saddles of the lowest routes, aiming at 0.03 eV/Å, on 2 k-points and with a Gaussian smearing of 0.25 eV. Those runs had no spin. It passed by those of the host's hops that the potential, corrected by the case's DFT results, put about 0.3 eV or more under their route's top. Hops in which atoms pass from site to site in a ring round the cell were left out. Each relaxed hop was traced from end to end, in steps that move no atom by more than about 1 Å, so a short one may have no points but its ends and its top. No frequencies were calculated. Each energy is a single point on 16 k-points, with a search for lower electronic states, extrapolated from a smearing of 0.15 eV. There the program solves a few k-points and interpolates to the rest, and the search's trials take a coarser mesh. The other methods are such single points on r²SCAN's deciding structures, on 16 k-points, scaled to their own volume of Ru: PBEsol (480 eV, lengths × 0.9954) and RPBE (480 eV, lengths × 1.0116). Lengths, charges and moments are r²SCAN's. A route is a chain of hops that carries Ge on without end, at least partly along the named direction, and its migration barrier is its highest point over that defect's lowest form. A guest and its vacancy or extra atom travel together, within about half the cell's width, so routes on which they part are left out. Each activation energy counts from the lowest state in its own cell, so where the interface binds the mover it can have a higher one than the crystal and still carry more. An activation energy adds the cost of forming that defect from the lowest state of Ge in the same cell, with the host's atoms taken from or given to the perfect crystal.", "known_errors": "In random cases without a gap, a second search, twice as hard and on another potential, changed the easiest direction's value by 0.03 eV on average (2% of the mean value), and by over 0.1 eV in 4 of 32, and the other direction's by 0.02 eV on average (1% of the mean value), and by over 0.1 eV in 3 of 32. In tests, mostly of metals' grain boundaries, a new search in a cell of about twice the area changed the easiest direction's value by 0.15 eV on average (8% of the mean value), and by over 0.1 eV in 7 of 12, and the other direction's by 0.13 eV on average (6% of the mean value), and by over 0.1 eV in 3 of 11. One ordered boundary or interface at 0 K isn't a real one, which is more disordered and has many routes.", "lab_check": "This sort missed its lab check, of activation energies along wires' interfaces. Differences between liners or caps were off by 0.39 eV, or 128% of their measured size. Real liners and caps are often amorphous, and ours are crystals.", "clean_interface": {"method": "r²SCAN", "surface_cells_of_wire_and_partner": [25, 3], "angle_between_their_shortest_lattice_vectors_deg": 30.0, "wire_strain_percent": 0, "partner_principal_strains_percent": [2.6, 2.6], "wire_thickness_A": 12.5, "partner_thickness_A": 12.0, "wire_atoms_in_a_full_layer": 25, "wire_atoms_added_at_the_interface": 0, "wires_outer_layers": [{"atoms": 25, "spacing_from_the_partners_first_layer_A": 2.01}], "pairs_across_the_interface": {"Ru-N": {"shortest_A": 2.09, "within_2.6_A": {"pairs_per_nm2": 11.4, "mean_A": 2.26}}, "Ru-Si": {"shortest_A": 2.3, "within_3.08_A": {"pairs_per_nm2": 17.1, "mean_A": 2.69}}}, "work_of_separation_J_m2": 2.63, "work_of_parting_one_layer_within_the_wire_J_m2": 5.14, "found_by": "learned potentials' searches over translations and the number of the wire's atoms, with the lowest forms relaxed in r²SCAN. The orientation and termination were chosen, and the interface was kept sharp."}, "in_the_perfect_crystal": [{"defect": "Ge on a site", "searched": {"PET-MAD": {"starts": 5, "forms": 1}, "r²SCAN": {"forms": 1}}, "forms": [{"form": "A", "Ge": {"neighbours_A": {"Ru": [2.66, 2.66, 2.66, 2.66, 2.66, 2.67, 2.73, 2.73, 2.73, 2.73, 2.73, 2.73]}, "next_atom_beyond_those_A": 3.78, "Voronoi_volume_A3": 13.9, "from_the_nearest_Ru_site_A": 0.0, "Bader_charge_e": 0.19}, "over_the_lowest_form_eV": {"r²SCAN": 0.0}}], "lowest_form_over_the_lowest_state_of_Ge_here_eV": {"r²SCAN": 0.0, "PBEsol": 0.0, "RPBE": 0.0}}, {"defect": "Ge in place of Ru, with one Ru vacancy", "searched": {"PET-MAD": {"starts": 40, "forms": 9, "paths": 29}, "r²SCAN": {"forms": 2, "paths": 3, "further_tops_looked_at": 1}}, "forms": [{"form": "A", "Ge": {"neighbours_A": {"Ru": [2.61, 2.61, 2.65, 2.65, 2.7, 2.72, 2.72, 2.73, 2.73, 2.78, 2.78]}, "next_atom_beyond_those_A": 3.72, "Voronoi_volume_A3": 15.1, "from_the_nearest_Ru_site_A": 0.09, "Bader_charge_e": 0.16}, "emptiest_Ru_site_before_it_was_emptied": {"neighbours_A": {"Ru": [2.64, 2.64, 2.64, 2.64, 2.64, 2.64, 2.7, 2.7, 2.7, 2.7, 2.7, 2.7]}, "next_atom_beyond_those_A": 3.78, "Voronoi_volume_A3": 13.5}, "nearest_atom_to_that_site_now_A": 2.55, "Ge_to_that_A": 2.55, "over_the_lowest_form_eV": {"r²SCAN": 0.0}}, {"form": "B", "Ge": {"neighbours_A": {"Ru": [2.64, 2.64, 2.66, 2.66, 2.66, 2.69, 2.69, 2.73, 2.74, 2.77, 2.81]}, "next_atom_beyond_those_A": 3.73, "Voronoi_volume_A3": 15.0, "from_the_nearest_Ru_site_A": 0.07, "Bader_charge_e": 0.14}, "emptiest_Ru_site_before_it_was_emptied": {"neighbours_A": {"Ru": [2.64, 2.64, 2.64, 2.64, 2.64, 2.64, 2.7, 2.7, 2.7, 2.7, 2.7, 2.7]}, "next_atom_beyond_those_A": 3.78, "Voronoi_volume_A3": 13.5}, "nearest_atom_to_that_site_now_A": 2.61, "Ge_to_that_A": 2.64, "over_the_lowest_form_eV": {"r²SCAN": 0.09}}], "lowest_form_over_the_lowest_state_of_Ge_here_eV": {"r²SCAN": 2.39, "PBEsol": 2.6, "RPBE": 2.25}, "main_hops": [{"hop": 1, "between_forms": ["A", "A"], "atoms_that_move_A": [["Ge", 2.46]], "Ge_at_the_top": {"neighbours_A": {"Ru": [2.41, 2.41, 2.41, 2.41]}, "next_atom_beyond_those_A": 3.0, "Voronoi_volume_A3": 17.2, "Bader_charge_e": 0.35}, "top_over_its_two_ends_eV": {"r²SCAN": [0.6, 0.6]}, "top_over_the_lowest_form_eV": {"r²SCAN": 0.6}}, {"hop": 2, "between_forms": ["A", "A"], "atoms_that_move_A": [["Ru", 2.68]], "Ru_at_the_top": {"neighbours_A": {"Ge": [2.4], "Ru": [2.42, 2.51, 2.53, 2.78, 2.79, 2.89, 2.89]}, "next_atom_beyond_those_A": 3.45, "Voronoi_volume_A3": 16.9, "Bader_charge_e": -0.01}, "top_over_its_two_ends_eV": {"r²SCAN": [2.06, 2.06]}, "top_over_the_lowest_form_eV": {"r²SCAN": 2.06}}], "lowest_route_in_any_direction": {"hops_in_a_repeat": 5, "repeat_A": 2.7, "highest_hop": 2, "migration_barrier_eV": {"r²SCAN": 2.06, "PBEsol": 2.14, "RPBE": 1.91}}}, {"defect": "Ge as an interstitial, or on a site beside an interstitial Ru atom", "not_calculated": "The learned potential put this defect's forms, and any routes that it found, over 1 eV above another's."}], "at_the_interface": [{"defect": "Ge on a site", "searched": {"PET-MAD": {"starts": 34, "forms": 18}, "r²SCAN": {"forms": 1}}, "forms": [{"form": "A", "Ge": {"height_A": -1.03, "neighbours_A": {"Ru": [2.57, 2.57, 2.58, 2.6, 2.6, 2.6, 2.75, 2.75, 2.76]}, "next_atom_beyond_those_A": 3.22, "Voronoi_volume_A3": 15.3, "from_the_nearest_Ru_site_A": 0.01, "Bader_charge_e": 0.22}, "over_the_lowest_form_eV": {"r²SCAN": 0.0}}], "lowest_form_over_the_lowest_state_of_Ge_here_eV": {"r²SCAN": 0.0, "PBEsol": 0.0, "RPBE": 0.0}}, {"defect": "Ge in place of Ru, with one Ru vacancy", "searched": {"PET-MAD": {"starts": 292, "forms": 259, "paths": 316}, "r²SCAN": {"forms": 16, "paths": 9, "further_tops_looked_at": 2}}, "forms": [{"form": "A", "Ge": {"height_A": -1.11, "neighbours_A": {"Ru": [2.52, 2.54, 2.58, 2.6, 2.64, 2.68, 2.8, 2.89], "N": [3.12, 3.22], "Si": [3.19]}, "next_atom_beyond_those_A": 3.63, "Voronoi_volume_A3": 16.9, "from_the_nearest_Ru_site_A": 0.09, "Bader_charge_e": 0.19}, "emptiest_Ru_site_before_it_was_emptied": {"height_A": -1.02, "neighbours_A": {"Ru": [2.55, 2.57, 2.61, 2.61, 2.61, 2.62, 2.68, 2.82, 2.85], "N": [3.03, 3.07], "Si": [3.04]}, "next_atom_beyond_those_A": 3.55, "Voronoi_volume_A3": 15.1}, "nearest_atom_to_that_site_now_A": 2.54, "Ge_to_that_A": 2.61, "over_the_lowest_form_eV": {"r²SCAN": 0.0}}, {"form": "B", "Ge": {"height_A": -1.02, "neighbours_A": {"Ru": [2.58, 2.58, 2.6, 2.62, 2.63, 2.65, 2.69, 2.85]}, "next_atom_beyond_those_A": 3.19, "Voronoi_volume_A3": 16.8, "from_the_nearest_Ru_site_A": 0.11, "Bader_charge_e": 0.19}, "emptiest_Ru_site_before_it_was_emptied": {"height_A": -0.91, "neighbours_A": {"N": [2.38, 2.84], "Si": [2.49, 2.83], "Ru": [2.58, 2.6, 2.61, 2.68, 2.7, 2.71, 2.73, 2.83, 2.87]}, "next_atom_beyond_those_A": 3.63, "Voronoi_volume_A3": 13.4}, "nearest_atom_to_that_site_now_A": 2.47, "Ge_to_that_A": 2.5, "over_the_lowest_form_eV": {"r²SCAN": 0.05}}, {"form": "C", "Ge": {"height_A": -1.08, "neighbours_A": {"Ru": [2.57, 2.57, 2.61, 2.62, 2.63, 2.64, 2.64, 2.68], "N": [2.85], "Si": [2.88]}, "next_atom_beyond_those_A": 3.46, "Voronoi_volume_A3": 16.1, "from_the_nearest_Ru_site_A": 0.2, "Bader_charge_e": 0.19}, "emptiest_Ru_site_before_it_was_emptied": {"height_A": -1.07, "neighbours_A": {"N": [2.23], "Si": [2.38], "Ru": [2.52, 2.59, 2.62, 2.65, 2.68, 2.7, 2.78, 2.82, 2.82]}, "next_atom_beyond_those_A": 3.02, "Voronoi_volume_A3": 13.0}, "nearest_atom_to_that_site_now_A": 2.15, "Ge_to_that_A": 2.95, "over_the_lowest_form_eV": {"r²SCAN": 0.48}}, {"form": "D", "Ge": {"height_A": -0.71, "neighbours_A": {"N": [2.02]}, "next_atom_beyond_those_A": 2.6, "Voronoi_volume_A3": 16.3, "from_the_nearest_Ru_site_A": 0.3, "Bader_charge_e": 0.48}, "emptiest_Ru_site_before_it_was_emptied": {"height_A": -0.98, "neighbours_A": {"N": [2.15], "Ru": [2.56, 2.62, 2.62, 2.63, 2.64, 2.69, 2.7, 2.82, 2.82]}, "next_atom_beyond_those_A": 3.19, "Voronoi_volume_A3": 14.2}, "nearest_atom_to_that_site_now_A": 2.3, "Ge_to_that_A": 2.77, "over_the_lowest_form_eV": {"r²SCAN": 1.43}}, {"form": "E", "Ge": {"height_A": -0.69, "neighbours_A": {"N": [2.01]}, "next_atom_beyond_those_A": 2.61, "Voronoi_volume_A3": 16.2, "from_the_nearest_Ru_site_A": 0.31, "Bader_charge_e": 0.5}, "emptiest_Ru_site_before_it_was_emptied": {"height_A": -0.98, "neighbours_A": {"N": [2.15], "Ru": [2.56, 2.62, 2.62, 2.63, 2.64, 2.69, 2.7, 2.82, 2.82]}, "next_atom_beyond_those_A": 3.19, "Voronoi_volume_A3": 14.2}, "nearest_atom_to_that_site_now_A": 2.3, "Ge_to_that_A": 2.74, "over_the_lowest_form_eV": {"r²SCAN": 1.46}}, {"form": "F", "Ge": {"height_A": -0.98, "neighbours_A": {"N": [2.51], "Ru": [2.55, 2.61, 2.66, 2.67, 2.69, 2.72, 2.82, 2.88], "Si": [2.82]}, "next_atom_beyond_those_A": 3.48, "Voronoi_volume_A3": 16.2, "from_the_nearest_Ru_site_A": 0.07, "Bader_charge_e": 0.3}, "emptiest_Ru_site_before_it_was_emptied": {"height_A": -0.98, "neighbours_A": {"N": [2.15], "Ru": [2.56, 2.62, 2.62, 2.63, 2.64, 2.69, 2.7, 2.82, 2.82]}, "next_atom_beyond_those_A": 3.19, "Voronoi_volume_A3": 14.2}, "nearest_atom_to_that_site_now_A": 2.28, "Ge_to_that_A": 2.54, "over_the_lowest_form_eV": {"r²SCAN": 1.8}}], "lowest_form_over_the_lowest_state_of_Ge_here_eV": {"r²SCAN": 1.12, "PBEsol": 1.35, "RPBE": 0.97}, "main_hops": [{"hop": 1, "between_forms": ["E", "D"], "atoms_that_move_A": [["Ge", 2.66]], "Ge_at_the_top": {"height_A": -0.81, "neighbours_A": {"Ru": [2.4, 2.42, 2.5]}, "next_atom_beyond_those_A": 2.9, "Voronoi_volume_A3": 19.1, "Bader_charge_e": 0.42}, "top_over_its_two_ends_eV": {"r²SCAN": [0.5, 0.53]}, "top_over_the_lowest_form_eV": {"r²SCAN": 1.96}}, {"hop": 2, "between_forms": ["D", "one that isn't listed"], "atoms_that_move_A": [["Ru", 2.45]], "Ru_at_the_top": {"height_A": -0.91, "neighbours_A": {"Si": [2.37], "Ge": [2.43], "Ru": [2.47, 2.6, 2.72, 2.93], "N": [2.82]}, "next_atom_beyond_those_A": 3.12, "Voronoi_volume_A3": 16.8, "Bader_charge_e": -0.21}, "top_over_the_lowest_form_eV": {"r²SCAN": 2.27}}, {"hop": 3, "between_forms": ["F", "C"], "atoms_that_move_A": [["Ru", 2.66]], "Ru_at_the_top": {"height_A": -1.06, "neighbours_A": {"Si": [2.31], "N": [2.4, 2.79], "Ge": [2.45], "Ru": [2.55, 2.56, 2.64, 2.83, 2.84]}, "next_atom_beyond_those_A": 3.0, "Voronoi_volume_A3": 14.7, "Bader_charge_e": -0.13}, "top_over_its_two_ends_eV": {"r²SCAN": [0.57, 1.89]}, "top_over_the_lowest_form_eV": {"r²SCAN": 2.37}}], "lowest_route_along_[2-1-10]": {"hops_in_a_repeat": 21, "repeat_A": {"[2-1-10]": 13.52, "[01-10]": 0.0}, "highest_hop": 3, "migration_barrier_eV": {"r²SCAN": 2.37, "PBEsol": 2.35, "RPBE": 2.23}}, "lowest_route_along_[01-10]": {"hops_in_a_repeat": 21, "repeat_A": {"[2-1-10]": 6.76, "[01-10]": 11.71}, "highest_hop": 3, "migration_barrier_eV": {"r²SCAN": 2.37, "PBEsol": 2.35, "RPBE": 2.23}}}, {"defect": "Ge as an interstitial, or on a site beside an interstitial Ru atom", "searched": {"PET-MAD": {"starts": 275, "forms": 91, "paths": 467}, "r²SCAN": {"forms": 16, "paths": 9, "further_tops_looked_at": 3}}, "forms": [{"form": "A", "Ge": {"height_A": -1.12, "neighbours_A": {"Ru": [2.55, 2.56, 2.58, 2.61, 2.65, 2.68, 2.74, 2.76, 2.8], "N": [3.15, 3.21], "Si": [3.2]}, "next_atom_beyond_those_A": 3.65, "Voronoi_volume_A3": 15.6, "from_the_nearest_Ru_site_A": 0.1, "Bader_charge_e": 0.2}, "Ru_atom_farthest_off_a_site": {"height_A": 1.02, "neighbours_A": {"N": [2.04, 2.21, 2.25], "Si": [2.41], "Ru": [2.48, 2.57, 2.62]}, "next_atom_beyond_those_A": 2.84, "Voronoi_volume_A3": 14.2, "from_the_nearest_Ru_site_A": 2.48}, "Ge_to_that_A": 4.75, "host_atoms_well_off_their_sites": 2, "over_the_lowest_form_eV": {"r²SCAN": 0.0}}, {"form": "B", "Ge": {"height_A": 0.36, "neighbours_A": {"N": [1.89]}, "next_atom_beyond_those_A": 2.27, "Voronoi_volume_A3": 13.0, "from_the_nearest_Ru_site_A": 2.11, "Bader_charge_e": 0.83}, "over_the_lowest_form_eV": {"r²SCAN": 1.19}}, {"form": "C", "Ge": {"height_A": -0.69, "neighbours_A": {"N": [2.1]}, "next_atom_beyond_those_A": 2.61, "Voronoi_volume_A3": 15.2, "from_the_nearest_Ru_site_A": 0.32, "Bader_charge_e": 0.47}, "Ru_atom_farthest_off_a_site": {"height_A": 1.0, "neighbours_A": {"N": [2.1, 2.14, 2.38], "Si": [2.3], "Ru": [2.45, 2.63]}, "next_atom_beyond_those_A": 2.66, "Voronoi_volume_A3": 14.0, "from_the_nearest_Ru_site_A": 2.24}, "Ge_to_that_A": 3.31, "host_atoms_well_off_their_sites": 1, "over_the_lowest_form_eV": {"r²SCAN": 1.19}}, {"form": "D", "Ge": {"height_A": -0.61, "neighbours_A": {"N": [2.0]}, "next_atom_beyond_those_A": 2.64, "Voronoi_volume_A3": 15.1, "from_the_nearest_Ru_site_A": 0.39, "Bader_charge_e": 0.53}, "Ru_atom_farthest_off_a_site": {"height_A": 1.02, "neighbours_A": {"N": [2.04, 2.4, 2.55], "Ru": [2.39, 2.77], "Si": [2.4, 2.74]}, "next_atom_beyond_those_A": 2.8, "Voronoi_volume_A3": 14.8, "from_the_nearest_Ru_site_A": 2.14}, "Ge_to_that_A": 3.76, "host_atoms_well_off_their_sites": 1, "over_the_lowest_form_eV": {"r²SCAN": 1.42}}, {"form": "E", "Ge": {"height_A": -1.3, "neighbours_A": {"Ru": [2.29, 2.41, 2.52, 2.55, 2.58, 2.59, 2.6, 2.76, 2.88], "N": [2.69]}, "next_atom_beyond_those_A": 3.16, "Voronoi_volume_A3": 13.1, "from_the_nearest_Ru_site_A": 0.35, "Bader_charge_e": 0.34, "moment_muB": 0.0}, "Ru_atom_farthest_off_a_site": {"height_A": 0.53, "neighbours_A": {"N": [2.07, 2.13, 2.24], "Ge": [2.29], "Ru": [2.38], "Si": [2.43]}, "next_atom_beyond_those_A": 2.77, "Voronoi_volume_A3": 12.0, "from_the_nearest_Ru_site_A": 1.96}, "Ge_to_that_A": 2.29, "host_atoms_well_off_their_sites": 1, "over_the_lowest_form_eV": {"r²SCAN": 1.99}}], "lowest_form_over_the_lowest_state_of_Ge_here_eV": {"r²SCAN": 1.27, "PBEsol": 1.35, "RPBE": 1.3}, "main_hops": [{"hop": 1, "between_forms": ["B", "D"], "atoms_that_move_A": [["Ru", 2.4], ["Ru", 2.14], ["Ge", 1.81]], "Ge_at_the_top": {"height_A": -0.21, "neighbours_A": {"Ru": [2.3, 2.31, 2.36], "N": [2.42]}, "next_atom_beyond_those_A": 2.72, "Voronoi_volume_A3": 14.7, "Bader_charge_e": 0.51}, "top_over_its_two_ends_eV": {"r²SCAN": [1.51, 1.28]}, "top_over_the_lowest_form_eV": {"r²SCAN": 2.7}}, {"hop": 2, "between_forms": ["E", "C"], "atoms_that_move_A": [["Ru", 3.17]], "Ru_at_the_top": {"height_A": 0.28, "neighbours_A": {"N": [1.88], "Ge": [2.24], "Ru": [2.37, 2.47], "Si": [2.44, 2.5]}, "next_atom_beyond_those_A": 2.66, "Voronoi_volume_A3": 13.1, "Bader_charge_e": 0.04}, "top_over_its_two_ends_eV": {"r²SCAN": [1.19, 1.98]}, "top_over_the_lowest_form_eV": {"r²SCAN": 3.17}}], "lowest_route_along_[2-1-10]": {"hops_in_a_repeat": 22, "repeat_A": {"[2-1-10]": 13.52, "[01-10]": 0.0}, "highest_hop": 2, "migration_barrier_eV": {"r²SCAN": 3.17, "PBEsol": 3.42, "RPBE": 2.87}}, "lowest_route_along_[01-10]": {"hops_in_a_repeat": 22, "repeat_A": {"[2-1-10]": 6.76, "[01-10]": 11.71}, "highest_hop": 2, "migration_barrier_eV": {"r²SCAN": 3.17, "PBEsol": 3.42, "RPBE": 2.87}}}], "result": {"in the perfect crystal": {"carried_in_r²SCAN_by": "Ge in place of Ru, with one Ru vacancy", "activation_energy_eV": {"r²SCAN": 4.45, "PBEsol": 4.74, "RPBE": 4.16}}, "along [2-1-10]": {"carried_in_r²SCAN_by": "Ge in place of Ru, with one Ru vacancy", "activation_energy_eV": {"r²SCAN": 3.49, "PBEsol": 3.71, "RPBE": 3.2}}, "along [01-10]": {"carried_in_r²SCAN_by": "Ge in place of Ru, with one Ru vacancy", "activation_energy_eV": {"r²SCAN": 3.49, "PBEsol": 3.71, "RPBE": 3.2}}, "segregation_energy_eV_negative_if_bound": {"r²SCAN": -1.32, "PBEsol": -1.37, "RPBE": -1.25}, "easiest_top_over_the_lowest_state_in_the_perfect_crystal_eV": {"r²SCAN": 2.17, "PBEsol": 2.34, "RPBE": 1.95}, "easiest_direction_less_the_perfect_crystal_eV": {"r²SCAN": -0.97, "PBEsol": -1.04, "RPBE": -0.96}, "agreement": "The methods agree on the sign. In r²SCAN, PBEsol and RPBE the activation energy is lower along the interface. They span 0.08 eV, or 8% of the largest.", "with_the_segregation_energy_counted": {"about": "That difference plus the segregation energy is the change in the activation energy of the flux of Ge, while it's dilute and in equilibrium with the perfect crystal. A strongly bound one soon fills its sites, and then gains less.", "easiest_direction_less_the_perfect_crystal_eV": {"r²SCAN": -2.28, "PBEsol": -2.4, "RPBE": -2.21}, "agreement": "The methods agree on the sign. In r²SCAN, PBEsol and RPBE that flux has a lower activation energy along the interface. They span 0.19 eV, or 8% of the largest."}, "log10_rates": {"about": "The common logarithm of (kT/h) exp(−E/kT), per second, with that activation energy as E. The prefactor is assumed, and entropies and correlation are left out, so it may be off by a few powers of ten.", "at_100_C": {"easiest direction": {"r²SCAN": -34.2, "PBEsol": -37.2, "RPBE": -30.3, "spread": 6.9}, "perfect crystal": {"r²SCAN": -47.2, "PBEsol": -51.1, "RPBE": -43.3, "spread": 7.8}}, "at_400_C": {"easiest direction": {"r²SCAN": -13.0, "PBEsol": -14.6, "RPBE": -10.8, "spread": 3.8}, "perfect crystal": {"r²SCAN": -20.2, "PBEsol": -22.3, "RPBE": -18.0, "spread": 4.3}}}}, "structures": {"of": "Ge in place of Ru, with one Ru vacancy, at the interface, relaxed in r²SCAN", "cell_A": [[13.5215, 0.0, 0.0], [-6.7608, 11.71, 0.0], [0.0, 0.0, 24.551]], "interface_at_z_A": 12.28, "symbols": "Si Si Si N N N N Si Si Si N N N N Si Si Si N N N N Si Si Si N N N N Si Si Si N N N N Si Si Si N N N N Ru Ru Ru Ru Ru Ru Ru Ru Ru Ru Ru Ru Ru Ru Ru Ru Ru Ru Ru Ru Ru Ru Ru Ru Ru Si Si Si N N N N Si Si Si N N N N Si Si Si N N N N Si Si Si N N N N Si Si Si N N N N Si Si Si N N N N Si Si Si N N N N Si Si Si N N N N Si Si Si N N N N Si Si Si N N N N Si Si Si N N N N Si Si Si N N N N Si Si Si N N N N Si Si Si N N N N Si Si Si N N N N Si Si Si N N N N Si Si Si N N N N Si Si Si N N N N Ru Ru Ru Ru Ru Ru Ru Ru Ru Ru Ru Ru Ru Ru Ru Ru Ru Ru Ru Ru Ru Ru Ru Ru Ru Ru Ru Ru Ru Ru Ru Ru Ru Ru Ru Ru Ru Ru Ru Ru Ru Ru Ru Ru Ru Ru Ru Ru Ru Ru Ru Ru Ru Ru Ru Ru Ru Ru Ru Ru Ru Ru Ru Ru Ru Ru Ru Ru Ru Ru Ru Ru Ru Ru Ru Ru Ru Ru Ru Ru Ru Ru Ru Ru Ru Ru Ru Ru Ru Ru Ru Ru Ru Ru Ru Ru Ru Ru Ru Ru Ru Ru Ru Ru Ru Ru Ru Ru Ru Ru Ru Ru Ru Ru Ru Ru Ru Ru Ru Ru Ru Ru Ru Ge", "lowest_form_A": [[5.56, 6.4, 21.94], [5.19, 9.4, 21.88], [2.72, 7.6, 21.95], [4.49, 7.79, 22.01], [11.28, 1.07, 21.82], [6.95, 1.43, 21.82], [2.04, 9.21, 21.82], [-1.22, 10.32, 21.88], [5.22, 1.65, 21.95], [-4.0, 11.5, 21.94], [4.5, 0.03, 22.01], [4.53, 5.0, 21.82], [0.17, 5.33, 21.82], [2.06, 1.39, 21.82], [-1.19, 2.46, 21.95], [-1.56, 5.52, 21.94], [9.54, 3.7, 21.88], [-2.23, 3.9, 22.01], [-2.26, 8.89, 21.8], [6.95, 9.22, 21.8], [8.83, 5.32, 21.8], [7.97, 1.47, 23.22], [1.5, 10.07, 23.22], [10.8, 0.17, 23.22], [9.01, 0.0, 23.22], [2.04, 6.82, 23.37], [6.61, 6.43, 23.38], [4.72, 10.33, 23.2], [1.08, 5.34, 23.28], [1.6, 2.17, 23.28], [4.08, 4.2, 23.28], [2.25, 3.9, 23.21], [-4.5, 10.58, 23.38], [-0.18, 10.26, 23.2], [4.88, 2.63, 23.37], [7.9, 9.18, 23.23], [8.38, 6.16, 23.23], [-2.76, 8.08, 23.23], [-4.51, 7.81, 23.18], [8.97, 2.83, 23.2], [-0.17, 2.26, 23.37], [-2.11, 6.41, 23.38], [4.95, 10.17, 0.68], [10.39, 0.82, 0.84], [9.0, 3.11, 0.68], [7.59, 5.4, 0.71], [6.31, 7.77, 0.62], [-5.88, 10.24, 0.71], [-0.46, 0.89, 0.66], [-1.81, 3.14, 0.74], [-3.13, 5.49, 0.62], [-4.51, 7.81, 0.79], [-3.19, 10.16, 0.62], [2.24, 0.79, 0.64], [0.85, 3.18, 0.82], [-0.44, 5.47, 0.64], [-1.72, 7.78, 0.71], [-0.43, 10.15, 0.68], [4.94, 0.76, 0.74], [3.58, 3.05, 0.82], [2.33, 5.48, 0.82], [1.0, 7.76, 0.66], [2.27, 10.11, 0.84], [7.61, 0.78, 0.84], [6.22, 3.07, 0.66], [4.96, 5.45, 0.64], [3.63, 7.81, 0.74], [5.64, 6.36, 13.29], [5.35, 9.47, 13.35], [2.85, 7.53, 13.34], [4.63, 7.86, 13.37], [11.34, 1.22, 13.33], [6.85, 1.38, 13.27], [2.1, 9.05, 13.36], [-1.14, 10.17, 13.32], [5.13, 1.56, 13.31], [-4.03, 11.45, 13.28], [-2.24, 11.58, 13.35], [4.52, 5.01, 13.23], [0.17, 5.3, 13.23], [2.11, 1.39, 13.22], [-1.2, 2.61, 13.32], [-1.56, 5.6, 13.29], [9.39, 3.76, 13.31], [11.16, 3.99, 13.35], [-2.15, 8.78, 13.24], [7.04, 9.35, 13.24], [8.67, 5.31, 13.23], [7.94, 1.38, 14.6], [1.6, 10.05, 14.63], [10.78, 0.24, 14.62], [9.03, -0.02, 14.53], [2.29, 6.67, 14.74], [6.56, 6.38, 14.75], [4.76, 10.35, 14.7], [1.21, 5.29, 14.63], [1.58, 2.29, 14.62], [4.0, 4.11, 14.62], [2.26, 3.89, 14.52], [-4.49, 10.65, 14.75], [-0.15, 10.24, 14.72], [4.7, 2.49, 14.72], [8.02, 9.24, 14.66], [8.29, 6.21, 14.65], [-2.74, 7.98, 14.65], [-4.49, 7.81, 14.6], [8.95, 2.83, 14.69], [-0.16, 2.52, 14.72], [-2.03, 6.4, 14.75], [5.54, 6.38, 16.15], [5.23, 9.43, 16.12], [2.75, 7.61, 16.15], [4.51, 7.81, 16.12], [11.28, 1.05, 16.11], [6.99, 1.42, 16.09], [2.05, 9.22, 16.12], [-1.19, 10.28, 16.13], [5.24, 1.62, 16.14], [-3.99, 11.53, 16.15], [4.53, 0.0, 16.12], [4.52, 4.93, 16.1], [0.23, 5.33, 16.1], [2.03, 1.43, 16.1], [-1.2, 2.47, 16.14], [-1.53, 5.5, 16.15], [9.51, 3.71, 16.11], [11.27, 3.89, 16.11], [-2.24, 8.85, 16.1], [7.0, 9.25, 16.1], [8.79, 5.32, 16.09], [7.97, 1.42, 17.53], [1.55, 10.09, 17.54], [10.78, 0.19, 17.54], [9.02, -0.0, 17.52], [2.24, 6.76, 17.59], [6.54, 6.36, 17.58], [4.75, 10.29, 17.55], [1.22, 5.33, 17.54], [1.54, 2.28, 17.54], [4.02, 4.09, 17.54], [2.26, 3.9, 17.52], [-4.51, 10.68, 17.58], [-0.21, 10.26, 17.56], [4.75, 2.48, 17.58], [7.98, 9.24, 17.54], [8.3, 6.19, 17.53], [-2.74, 7.99, 17.53], [-4.5, 7.8, 17.52], [9.0, 2.86, 17.55], [-0.22, 2.45, 17.58], [-2.01, 6.38, 17.58], [5.55, 6.38, 19.02], [5.22, 9.42, 18.99], [2.75, 7.61, 19.03], [4.51, 7.8, 19.03], [11.29, 1.03, 18.98], [6.99, 1.45, 18.97], [2.02, 9.22, 18.99], [-1.21, 10.28, 18.99], [5.23, 1.62, 19.02], [-4.01, 11.52, 19.02], [4.51, 0.0, 19.03], [4.52, 4.94, 18.98], [0.23, 5.35, 18.98], [2.02, 1.42, 18.98], [-1.2, 2.47, 19.02], [-1.54, 5.52, 19.02], [9.52, 3.71, 18.99], [-2.25, 3.9, 19.03], [-2.24, 8.84, 18.97], [6.99, 9.25, 18.97], [8.78, 5.32, 18.97], [7.98, 1.44, 20.4], [1.53, 10.09, 20.41], [10.78, 0.18, 20.41], [9.02, 0.0, 20.44], [2.24, 6.76, 20.47], [6.54, 6.37, 20.47], [4.73, 10.27, 20.42], [1.21, 5.33, 20.42], [1.54, 2.29, 20.42], [4.01, 4.09, 20.42], [2.26, 3.9, 20.44], [-4.51, 10.67, 20.47], [-0.23, 10.28, 20.42], [4.74, 2.48, 20.47], [7.98, 9.23, 20.4], [8.3, 6.19, 20.4], [-2.75, 7.99, 20.4], [-4.51, 7.81, 20.42], [9.02, 2.87, 20.42], [-0.22, 2.46, 20.47], [-2.03, 6.38, 20.47], [3.63, 10.94, 2.87], [8.99, 1.58, 2.87], [7.65, 3.89, 2.76], [6.31, 6.27, 2.84], [4.98, 8.6, 2.74], [6.3, 10.95, 2.76], [11.74, 1.58, 2.79], [10.34, 3.92, 2.74], [9.01, 6.2, 2.76], [7.62, 8.61, 2.76], [-4.49, 10.92, 2.84], [0.91, 1.54, 2.78], [-0.5, 3.94, 2.81], [-1.83, 6.24, 2.85], [-3.12, 8.61, 2.76], [-1.81, 10.9, 2.74], [3.6, 1.51, 2.81], [2.25, 3.91, 2.82], [0.88, 6.25, 2.78], [-0.43, 8.59, 2.76], [0.89, 10.9, 2.86], [6.29, 1.57, 2.79], [4.97, 3.93, 2.78], [3.66, 6.27, 2.81], [2.26, 8.57, 2.78], [4.97, 10.14, 4.92], [10.37, 0.8, 4.93], [9.01, 3.15, 4.92], [7.66, 5.46, 4.91], [6.3, 7.82, 4.92], [7.65, 10.15, 4.91], [-0.46, 0.79, 4.93], [11.7, 3.13, 4.95], [10.35, 5.46, 4.93], [-4.51, 7.81, 4.91], [-3.15, 10.15, 4.92], [2.25, 0.78, 4.91], [0.88, 3.12, 4.93], [-0.46, 5.47, 4.91], [-1.8, 7.82, 4.9], [-0.48, 10.14, 4.92], [4.96, 0.78, 4.93], [3.61, 3.12, 4.93], [2.25, 5.48, 4.93], [0.9, 7.81, 4.92], [2.26, 10.14, 4.94], [7.64, 0.78, 4.93], [6.31, 3.12, 4.94], [4.96, 5.47, 4.92], [3.61, 7.82, 4.94], [3.6, 10.93, 7.08], [9.0, 1.58, 7.08], [7.67, 3.9, 7.08], [6.32, 6.25, 7.09], [4.94, 8.59, 7.06], [6.31, 10.94, 7.06], [11.74, 1.56, 7.08], [10.36, 3.89, 7.08], [9.02, 6.27, 7.06], [7.67, 8.58, 7.05], [-4.52, 10.93, 7.08], [0.89, 1.57, 7.1], [-0.44, 3.89, 7.11], [-1.8, 6.26, 7.08], [-3.17, 8.59, 7.04], [-1.8, 10.95, 7.08], [3.6, 1.59, 7.1], [2.25, 3.91, 7.05], [0.91, 6.25, 7.09], [-0.46, 8.6, 7.07], [0.88, 10.94, 7.06], [6.31, 1.58, 7.09], [4.95, 3.9, 7.1], [3.58, 6.25, 7.1], [2.24, 8.57, 7.07], [4.96, 10.15, 9.16], [10.36, 0.82, 9.13], [9.0, 3.09, 9.23], [7.72, 5.46, 9.17], [6.31, 7.83, 9.15], [7.62, 10.11, 9.16], [-0.45, 0.75, 9.26], [-1.77, 3.07, 9.24], [10.35, 5.48, 9.15], [-4.51, 7.82, 9.24], [-3.16, 10.14, 9.15], [2.24, 0.81, 9.16], [0.9, 3.1, 9.27], [-0.43, 5.47, 9.16], [-1.83, 7.87, 9.15], [-0.45, 10.16, 9.21], [4.95, 0.86, 9.21], [3.63, 3.14, 9.27], [2.22, 5.49, 9.27], [0.87, 7.82, 9.25], [2.21, 10.16, 9.14], [7.68, 0.81, 9.18], [6.33, 3.17, 9.25], [4.94, 5.46, 9.16], [3.54, 7.8, 9.23], [7.68, 4.01, 11.35], [6.36, 6.28, 11.12], [4.91, 8.49, 11.25], [6.42, 10.87, 11.34], [11.63, 1.35, 11.32], [10.49, 3.94, 11.22], [9.05, 6.19, 11.31], [7.6, 8.61, 11.31], [-4.53, 10.89, 11.12], [0.96, 1.5, 11.37], [-0.36, 3.9, 11.38], [-1.84, 6.28, 11.12], [-3.11, 8.64, 11.31], [-1.86, 11.04, 11.21], [3.59, 1.67, 11.39], [2.25, 3.91, 11.27], [0.83, 6.24, 11.36], [-0.53, 8.61, 11.32], [0.86, 11.0, 11.26], [6.5, 1.64, 11.25], [4.96, 4.01, 11.35], [3.54, 6.18, 11.37], [2.13, 8.7, 11.31], [3.53, 10.93, 11.17]], "top_of_the_easiest_route_A": [[5.56, 6.4, 21.94], [5.19, 9.4, 21.88], [2.72, 7.6, 21.95], [4.49, 7.79, 22.01], [11.28, 1.07, 21.82], [6.95, 1.43, 21.82], [2.04, 9.21, 21.82], [-1.22, 10.32, 21.88], [5.22, 1.65, 21.95], [-4.0, 11.5, 21.94], [4.5, 0.03, 22.01], [4.53, 5.0, 21.82], [0.17, 5.33, 21.82], [2.06, 1.39, 21.82], [-1.19, 2.46, 21.95], [-1.56, 5.52, 21.94], [9.54, 3.7, 21.88], [-2.23, 3.9, 22.01], [-2.26, 8.89, 21.8], [6.95, 9.22, 21.8], [8.83, 5.32, 21.8], [7.97, 1.47, 23.22], [1.5, 10.07, 23.22], [10.8, 0.17, 23.22], [9.01, 0.0, 23.22], [2.04, 6.82, 23.37], [6.61, 6.43, 23.38], [4.72, 10.33, 23.2], [1.08, 5.34, 23.28], [1.6, 2.17, 23.28], [4.08, 4.2, 23.28], [2.25, 3.9, 23.21], [-4.5, 10.58, 23.38], [-0.18, 10.26, 23.2], [4.88, 2.63, 23.37], [7.9, 9.18, 23.23], [8.38, 6.16, 23.23], [-2.76, 8.08, 23.23], [-4.51, 7.81, 23.18], [8.97, 2.83, 23.2], [-0.17, 2.26, 23.37], [-2.11, 6.41, 23.38], [4.95, 10.17, 0.68], [10.39, 0.82, 0.84], [9.0, 3.11, 0.68], [7.59, 5.4, 0.71], [6.31, 7.77, 0.62], [-5.88, 10.24, 0.71], [-0.46, 0.89, 0.66], [-1.81, 3.14, 0.74], [-3.13, 5.49, 0.62], [-4.51, 7.81, 0.79], [-3.19, 10.16, 0.62], [2.24, 0.79, 0.64], [0.85, 3.18, 0.82], [-0.44, 5.47, 0.64], [-1.72, 7.78, 0.71], [-0.43, 10.15, 0.68], [4.94, 0.76, 0.74], [3.58, 3.05, 0.82], [2.33, 5.48, 0.82], [1.0, 7.76, 0.66], [2.27, 10.11, 0.84], [7.61, 0.78, 0.84], [6.22, 3.07, 0.66], [4.96, 5.45, 0.64], [3.63, 7.81, 0.74], [5.73, 6.34, 13.26], [5.43, 9.47, 13.34], [2.96, 7.52, 13.35], [4.72, 7.84, 13.36], [11.45, 1.14, 13.34], [6.94, 1.25, 13.28], [2.22, 9.06, 13.33], [-1.05, 10.15, 13.28], [5.21, 1.49, 13.32], [-3.98, 11.41, 13.3], [-2.18, 11.52, 13.35], [4.55, 5.03, 13.22], [0.35, 5.46, 13.25], [2.19, 1.36, 13.25], [-0.87, 2.37, 13.33], [-1.39, 5.55, 13.29], [9.84, 3.56, 13.42], [11.63, 3.84, 13.35], [-2.07, 8.75, 13.18], [7.11, 9.21, 13.28], [9.18, 5.11, 13.35], [8.04, 1.32, 14.61], [1.68, 10.01, 14.64], [10.87, 0.2, 14.64], [9.12, -0.07, 14.55], [2.42, 6.68, 14.76], [6.72, 6.27, 14.69], [4.86, 10.31, 14.71], [1.34, 5.31, 14.65], [1.72, 2.26, 14.68], [4.09, 4.09, 14.61], [2.36, 3.88, 14.55], [-4.43, 10.6, 14.76], [-0.07, 10.18, 14.7], [4.78, 2.46, 14.7], [8.12, 9.15, 14.67], [8.49, 6.07, 14.58], [-2.64, 7.92, 14.61], [-4.38, 7.73, 14.56], [9.15, 2.7, 14.74], [-0.0, 2.4, 14.8], [-1.9, 6.36, 14.74], [5.67, 6.33, 16.11], [5.33, 9.39, 16.13], [2.87, 7.58, 16.17], [4.63, 7.77, 16.11], [11.37, 1.01, 16.12], [7.07, 1.4, 16.09], [2.13, 9.19, 16.13], [-1.12, 10.23, 16.11], [5.32, 1.59, 16.13], [-3.91, 11.48, 16.16], [4.61, -0.04, 16.1], [4.62, 4.9, 16.09], [0.33, 5.31, 16.11], [2.17, 1.4, 16.14], [-1.11, 2.43, 16.16], [-1.43, 5.48, 16.14], [9.6, 3.66, 16.15], [11.36, 3.85, 16.11], [-2.16, 8.81, 16.07], [7.08, 9.19, 16.11], [8.88, 5.27, 16.11], [8.04, 1.4, 17.54], [1.61, 10.06, 17.54], [10.84, 0.16, 17.54], [9.08, -0.03, 17.53], [2.32, 6.74, 17.6], [6.61, 6.33, 17.57], [4.82, 10.26, 17.55], [1.29, 5.3, 17.55], [1.62, 2.26, 17.56], [4.09, 4.07, 17.53], [2.33, 3.88, 17.53], [-4.45, 10.64, 17.59], [-0.15, 10.23, 17.56], [4.82, 2.46, 17.56], [8.05, 9.2, 17.55], [8.37, 6.15, 17.52], [-2.68, 7.96, 17.51], [-4.43, 7.77, 17.52], [9.07, 2.83, 17.58], [-0.14, 2.43, 17.6], [-1.94, 6.35, 17.57], [5.6, 6.36, 19.01], [5.27, 9.4, 18.99], [2.8, 7.6, 19.04], [4.55, 7.79, 19.03], [11.33, 1.02, 18.98], [7.03, 1.43, 18.97], [2.06, 9.21, 19.0], [-1.17, 10.27, 18.98], [5.27, 1.6, 19.02], [-3.96, 11.5, 19.04], [4.55, -0.02, 19.03], [4.57, 4.92, 18.98], [0.27, 5.33, 18.98], [2.07, 1.4, 19.01], [-1.16, 2.46, 19.03], [-1.49, 5.5, 19.02], [9.56, 3.7, 19.0], [-2.2, 3.89, 19.03], [-2.19, 8.82, 18.96], [7.03, 9.23, 18.97], [8.82, 5.31, 18.98], [8.0, 1.43, 20.41], [1.55, 10.09, 20.41], [10.8, 0.17, 20.4], [9.03, -0.01, 20.44], [2.26, 6.75, 20.48], [6.56, 6.37, 20.47], [4.76, 10.26, 20.41], [1.23, 5.32, 20.43], [1.56, 2.28, 20.42], [4.04, 4.09, 20.41], [2.28, 3.9, 20.44], [-4.49, 10.66, 20.48], [-0.21, 10.27, 20.42], [4.76, 2.48, 20.46], [8.0, 9.22, 20.41], [8.32, 6.19, 20.39], [-2.73, 7.99, 20.39], [-4.48, 7.8, 20.42], [9.04, 2.86, 20.43], [-0.2, 2.46, 20.48], [-2.01, 6.37, 20.46], [3.61, 10.95, 2.86], [8.98, 1.59, 2.86], [7.63, 3.9, 2.76], [6.29, 6.28, 2.84], [4.97, 8.61, 2.74], [6.29, 10.96, 2.76], [11.72, 1.59, 2.79], [10.33, 3.93, 2.74], [8.99, 6.21, 2.76], [7.61, 8.62, 2.76], [-4.51, 10.93, 2.85], [0.89, 1.55, 2.78], [-0.51, 3.95, 2.8], [-1.85, 6.25, 2.84], [-3.14, 8.62, 2.76], [-1.82, 10.91, 2.74], [3.58, 1.52, 2.8], [2.24, 3.91, 2.82], [0.86, 6.25, 2.78], [-0.45, 8.59, 2.77], [0.88, 10.91, 2.86], [6.27, 1.57, 2.78], [4.95, 3.94, 2.77], [3.64, 6.27, 2.81], [2.24, 8.57, 2.79], [4.94, 10.15, 4.92], [10.34, 0.81, 4.93], [8.98, 3.16, 4.92], [7.62, 5.48, 4.9], [6.27, 7.84, 4.93], [7.62, 10.17, 4.92], [-0.49, 0.8, 4.92], [11.67, 3.14, 4.93], [10.32, 5.47, 4.92], [-4.55, 7.83, 4.9], [-3.18, 10.16, 4.92], [2.21, 0.8, 4.91], [0.84, 3.14, 4.93], [-0.49, 5.48, 4.92], [-1.84, 7.84, 4.92], [-0.51, 10.15, 4.93], [4.92, 0.78, 4.93], [3.57, 3.13, 4.93], [2.21, 5.49, 4.93], [0.86, 7.82, 4.93], [2.22, 10.15, 4.94], [7.61, 0.79, 4.93], [6.26, 3.13, 4.92], [4.92, 5.48, 4.92], [3.57, 7.83, 4.94], [3.54, 10.95, 7.09], [8.96, 1.57, 7.06], [7.6, 3.93, 7.03], [6.25, 6.28, 7.07], [4.88, 8.62, 7.08], [6.24, 10.96, 7.07], [11.67, 1.58, 7.1], [10.32, 3.92, 7.05], [8.96, 6.3, 7.01], [7.62, 8.61, 7.06], [-4.57, 10.96, 7.09], [0.83, 1.6, 7.1], [-0.51, 3.92, 7.12], [-1.84, 6.29, 7.05], [-3.23, 8.62, 7.06], [-1.86, 10.96, 7.07], [3.54, 1.61, 7.09], [2.18, 3.94, 7.05], [0.84, 6.27, 7.1], [-0.51, 8.62, 7.09], [0.84, 10.96, 7.09], [6.25, 1.59, 7.06], [4.86, 3.93, 7.07], [3.53, 6.27, 7.09], [2.18, 8.61, 7.09], [4.86, 10.18, 9.21], [10.28, 0.8, 9.21], [8.92, 3.15, 9.12], [7.69, 5.48, 9.09], [6.26, 7.86, 9.14], [7.54, 10.16, 9.15], [-0.51, 0.81, 9.25], [-1.93, 3.15, 9.26], [10.27, 5.55, 9.06], [-4.59, 7.82, 9.26], [-3.24, 10.18, 9.16], [2.18, 0.85, 9.16], [0.8, 3.13, 9.29], [-0.52, 5.5, 9.2], [-1.92, 7.89, 9.18], [-0.51, 10.19, 9.23], [4.88, 0.88, 9.2], [3.52, 3.17, 9.27], [2.15, 5.52, 9.28], [0.79, 7.84, 9.25], [2.14, 10.17, 9.24], [7.59, 0.83, 9.19], [6.21, 3.19, 9.14], [4.85, 5.47, 9.14], [3.47, 7.81, 9.23], [3.42, 10.99, 11.26], [8.95, 1.58, 11.25], [6.33, 6.27, 11.06], [4.85, 8.51, 11.24], [6.26, 10.93, 11.27], [11.61, 1.44, 11.28], [9.87, 4.26, 11.22], [7.54, 8.68, 11.32], [-4.61, 10.93, 11.13], [0.84, 1.58, 11.51], [-0.67, 3.92, 11.32], [-1.95, 6.28, 11.13], [-3.2, 8.75, 11.34], [-1.95, 11.08, 11.2], [3.47, 1.69, 11.4], [2.14, 3.95, 11.29], [0.74, 6.24, 11.35], [-0.62, 8.57, 11.36], [0.84, 11.07, 11.31], [6.32, 1.71, 11.25], [4.83, 4.0, 11.36], [3.51, 6.21, 11.38], [2.06, 8.69, 11.31], [7.43, 4.0, 11.28]]}, "run_times": ["search for forms and paths on the learned potential PET-MAD, 21 runs (95 to 319 atoms): 2 to 2,339 s each on 8 vCPUs (AMD EPYC, AMD EPYC 9755, Intel Xeon).", "search for forms and paths on the learned potential PET-MAD, 3 runs (317 to 319 atoms): 52 to 19,984 s each on 16 vCPUs (AMD EPYC, AMD EPYC 9755, Intel Xeon).", "force constants on the learned potential PET-MAD, from which DFT's optimiser starts, 19 runs (317 to 319 atoms): 140 to 1,574 s each on 8 vCPUs (AMD EPYC, AMD EPYC 9755, Intel Xeon).", "r²SCAN relaxations of forms, paths and saddles in the DFT code, 22 runs (317 to 319 atoms): 21 to 265 s each on one H100.", "r²SCAN single point, with a search for lower electronic states, in the DFT code, 17 runs (317 to 319 atoms): 105 to 173 s each on one H100.", "PBEsol stresses of the perfect crystal, for its lattice, in the DFT code (2 atoms): 13 s on 16 vCPUs (AMD EPYC).", "PBEsol single point, with a search for lower electronic states, in the DFT code, 6 runs (317 to 319 atoms): 55 to 59 s each on one H100.", "RPBE stresses of the perfect crystal, for its lattice, in the DFT code (2 atoms): 13 s on 16 vCPUs (AMD EPYC).", "RPBE single point, with a search for lower electronic states, in the DFT code, 6 runs (317 to 319 atoms): 57 to 66 s each on one H100.", "r²SCAN single point, with a search for lower electronic states, in the DFT code (318 atoms): 100 s on one H200.", "PBEsol single point, with a search for lower electronic states, in the DFT code (318 atoms): 60 s on one H200.", "RPBE single point, with a search for lower electronic states, in the DFT code (318 atoms): 60 s on one H200.", "r²SCAN relaxations of forms, paths and saddles in the DFT code, 6 runs (95 to 96 atoms): 145 to 744 s each on 8 vCPUs (AMD EPYC, AMD EPYC 9755, Intel Xeon).", "r²SCAN single point, with a search for lower electronic states, in the DFT code, 6 runs (95 to 96 atoms): 584 to 1,345 s each on 8 vCPUs (AMD EPYC, AMD EPYC 9755, Intel Xeon).", "PBEsol single point, with a search for lower electronic states, in the DFT code, 4 runs (95 to 96 atoms): 355 to 664 s each on 8 vCPUs (AMD EPYC, AMD EPYC 9755).", "RPBE single point, with a search for lower electronic states, in the DFT code, 4 runs (95 to 96 atoms): 338 to 688 s each on 8 vCPUs (AMD EPYC, AMD EPYC 9755)."]}